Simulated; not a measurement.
{"formula": "VN", "space_group": "Fm-3m", "property": "thermal expansion", "method": {"name": "the quasi-harmonic approximation to first order (Grüneisen's relation), by finite displacements in r²SCAN", "program": "The DFT code for the forces and stresses, with our own scripts for the phonons and their sums", "known_error": "In our test of r²SCAN on 24 metals, mostly elements, the mean coefficient near 300 K was typically 10% from the measured one, and nine in ten were within 27%."}, "notes": ["The phonons are frozen waves at 11 special wavevectors, in supercells of up to 16 atoms, with the crystal pulled and pushed by up to 0.8%.", "The modes and the stiffness are kept as at 0 K, so above 300 K a real crystal's coefficient usually rises further than these do.", "The full quasi-harmonic approximation, which lets the crystal soften as it swells, is no surer than the first order. Here it takes each frequency as a straight line in the strain, which raised its value by 1 to 8% in our test on seven cubic crystals.", "Left out are defects, melting and other changes of phase, and any anharmonicity beyond the modes' shift with strain.", "The spins are held in their order of 0 K at every temperature, so the change of volume as that order is lost, as in Invar, is left out too, as is their heat capacity.", "In our test of r²SCAN on magnetic metals, the mean coefficient was 1% too high for Fe, 18% too high for Co, 19% too low for Ni (against values from memory), and 2.4 times the measured one for Cr, which is near its Néel point.", "The electrons are smeared by 0.25 eV, which weakens any anomaly that comes from the Fermi surface.", "A mean coefficient is over the directions, and at one temperature unless a range is named. The bulk moduli are Reuss's bound. Those at 0 and 300 K are the static lattice's at those temperatures' volumes, so they have only the softening that comes from swelling. The modes are grouped by frequency, and their Grüneisen parameters are weighted by heat capacity. Those, the thermal pressures and any compliances are at the volume of 0 K with zero-point motion, and the mean coefficient is the thermal pressure over three times the modulus there.", "The remaining notes are on the crystal's structure and ground state.", "A real form can lie above another if it is made at high pressure or temperature. DFT can also misrank two forms, as r²SCAN puts rutile above anatase, and hcp Co above bcc.", "r²SCAN can give a metal moments that are too large, or that the real one lacks, and can choose the wrong order."], "caution": "The crystal's structure or ground state is in some doubt; see the notes after the results.", "structure": {"cell": {"a": 4.148}, "sites": [["V", "4a", 0, 0, 0], ["N", "4b", 0.5, 0.5, 0.5]], "relaxed_in": "r²SCAN", "starting_structure": "a measured one from the Crystallography Open Database"}, "values": {"mean_linear_expansion_at_300_K_1e-6_per_K": 4.8, "mean_linear_expansion_by_temperature_1e-6_per_K": {"100 K": 1.2, "200 K": 3.4, "300 K": 4.8, "400 K": 5.6, "500 K": 6.1, "700 K": 6.6, "1000 K": 6.9, "1300 K": 7.0}, "mean_linear_expansion_from_300_to_1000_K_1e-6_per_K": 6.3, "fully_quasi_harmonic_expansion_at_300_K_1e-6_per_K": 5.0, "electrons_part_of_expansion_1e-6_per_K": 0.1, "mean_gruneisen_parameter_at_300_K": 1.02, "mean_frequency_by_half_of_the_modes_cm-1": {"lower": 190, "upper": 520}, "gruneisen_parameter_by_half_of_the_modes": {"lower": 0.5, "upper": 1.8}, "part_of_mean_expansion_by_half_of_the_modes_1e-6_per_K": {"lower": 1.5, "upper": 3.3}, "thermal_pressure_at_300_K_MPa_per_K": 3.7, "zero_point_swelling_percent_of_volume": 0.64, "volume_at_300_K_Å3_per_atom": 9.0, "density_at_300_K_g_per_cm3": 5.99, "static_bulk_modulus_GPa": 264, "bulk_modulus_at_0_K_GPa": 257, "bulk_modulus_at_300_K_GPa": 255, "heat_capacity_at_constant_pressure_at_300_K_J_per_K_mol_atoms": 19.8, "specific_heat_at_300_K_J_per_g_K": 0.611, "electrons_part_of_heat_capacity_J_per_K_mol_atoms": 0.5}, "measured": ["The measured bulk modulus is 267.7 GPa, from elastic constants by acoustic microscopy, on a single-crystal film (quoted by Cañas and Ambacher, arXiv:2609.18365, 2026).", "The measured heat capacity is 19 J/(K·mol of atoms), at 298 K, by low-temperature calorimetry (quoted by Storms, Los Alamos Scientific Laboratory Report LA-2942, 1964).", "A measured heat capacity also includes any share of the spins.", "Measured on VN (Fm-3m): bulk modulus 267.7 GPa (film, from elastic constants measured by line-focus acoustic microscopy).", "Measured on VN (Fm-3m): bulk modulus 268 GPa (single crystal, film, Voigt-Reuss-Hill average of measured single-crystal elastic constants).", "Measured: density 6.13 g/cm³ (rock-salt (B1), theoretical density from lattice constant).", "Measured: density 6.04 g/cm³ (rocksalt, X-ray density).", "Measured: density 6.13 g/cm³ (298 K).", "Measured: heat capacity 38 J/(mol K) (298.16 K, low-temperature calorimetry).", "Measured: heat capacity 9.08 cal/(mol K) (298.15 K, low-temperature calorimetry).", "Measured: linear thermal expansion coefficient 8.1 10⁻⁶/K (294 to 1366 K, approximate).", "Measured: linear thermal expansion coefficient 9.2 10⁻⁶/K (B1).", "Measured: volume 8.77 Å³/atom (diffraction).", "Measured: volume 8.79 Å³/atom (diffraction).", "Measured: volume 8.82 Å³/atom (293 K, diffraction)."], "ground_state": {"method": "r²SCAN", "program": "dft", "energy_above_hull_meV_per_atom": 132, "magnetic_order": "antiferromagnetic"}, "notes_on_the_results": {"notes": ["As a check, a set that samples the zone more coarsely (6 special wavevectors, in supercells of up to 12 atoms) gives a mean coefficient of 4.6 × 10⁻⁶/K and a mean Grüneisen parameter of 0.97. Both sets were chosen from the lattice alone, since none of the learned potentials could guide the choice.", "In the coarser set of wavevectors, the Grüneisen parameters of the groups of modes differ by up to 0.07, and their mean frequencies by up to 1%.", "Modes with a negative Grüneisen parameter cancel 11% of what the rest adds to the mean coefficient. In the coarser set that share is 11%.", "In DFT the crystal passes our test of stability at the wavevectors that give these numbers, at the volume that it has at rest. But in the learned potential PET-OMat, which relaxes the structure in place of DFT, the crystal has an imaginary mode of 207i cm⁻¹ at rest or under a slight strain. None of the distortions that DFT tried, frozen in with nothing relaxed, lowers its energy noticeably. If it has a very soft mode after all, so few wavevectors miss what that adds.", "A separate calculation of its harmonic spectrum, by frozen waves, found no imaginary mode at its own wavevectors.", "The remaining notes are on the crystal's structure and ground state.", "The crystal lies 132 meV per atom above another structure of this formula, one from the Materials Project in space group P-6m2.", "In its magnetic order, a distortion strains the crystal by up to 2.0%, which is averaged out in the structure that is given."]}, "run_times": {"this_property": ["The learned potential PET-OMat, relaxation, and quasi-harmonic phonons in supercells (2-atom unit cell): 23 s on 4 vCPUs (Intel Xeon).", "The learned potential PET-OMAD, relaxation, and quasi-harmonic phonons in supercells (2-atom unit cell): 29 s on 4 vCPUs (AMD EPYC).", "The learned potential PET-MAD, relaxation, and quasi-harmonic phonons in supercells (2-atom unit cell): 41 s on 4 vCPUs (AMD EPYC).", "The learned potential PET-OMat, search for soft phonons and shears in small supercells, with nothing relaxed (4-atom unit cell, 18 irreducible q-points): 22 s on 4 vCPUs (AMD EPYC).", "The learned potential PET-MAD, search for soft phonons and shears in small supercells, with nothing relaxed (4-atom unit cell, 18 irreducible q-points): 28 s on 4 vCPUs (AMD EPYC).", "r²SCAN single point, 14 runs (spin-polarised): from 18 s (8 atoms, 1,152 k-points) to 63 s (4 atoms, 6,358 k-points) on 4 vCPUs (AMD EPYC), summing to 8.6 min.", "r²SCAN single point, 54 runs (spin-polarised): from 18 s (8 atoms, 1,152 k-points) to 2.1 min (16 atoms, 210 k-points) on 16 vCPUs, summing to 51 min.", "Together these used 14 vCPU-hours."]}}